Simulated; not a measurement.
{"formula": "C4H9NaO7", "space_group": "P-1", "property": "refractive index and optical absorption", "method": {"name": "r²SCAN+rVV10 by independent particles, moved to HSE06's gap, without excitons, local fields, phonons or spin–orbit coupling", "program": "dft", "known_error": "In our tests on 54 crystals with direct gaps over 1.2 eV, it missed the refractive index measured below the gap by 3% on average, while Abbe numbers were about a quarter too high, and absorption near the edge was often only half the measured."}, "notes": ["Local fields would lower the index and the absorption most for light polarised perpendicular to its chains.", "Coordinates of k are in the reciprocal axes of the conventional cell.", "The remaining notes are on the crystal's structure and ground state.", "The gap in r²SCAN+rVV10 is typically 20 to 30% too narrow, by our tests."], "values": {"refractive_index_at_long_wavelengths": 1.58, "electronic_permittivity": 2.49, "refractive_index_at_589_nm": 1.6, "refractive_index_at_589_nm_by_polarisation": {"at 8° from b": 1.44, "at 12° from a": 1.56, "at 19° from c": 1.79}, "birefringence_at_long_wavelengths": 0.32, "birefringence_at_589_nm": 0.359, "abbe_number": 31, "onset_of_direct_absorption_at_1_per_μm_eV": 4.72, "onset_above_band_gap_eV": 0.22, "onset_of_direct_absorption_at_10_per_μm_eV": 4.92, "direct_absorption_at_589_nm_per_μm": 0, "efficiency_of_an_ideal_solar_cell_0.5_μm_thick_by_direct_absorption_percent": 0.0}, "structure": {"cell": {"a": 5.858, "b": 6.078, "c": 11.143, "alpha": 103.76, "beta": 91.23, "gamma": 99.19}, "sites": [["Na", "2i", 0.2465, 0.4596, 0.0691], ["H", "2i", 0.0928, 0.2479, 0.4947], ["H", "2i", 0.1761, 0.1637, 0.2309], ["H", "2i", 0.1832, 0.8993, 0.0473], ["H", "2i", 0.1801, 0.7894, 0.906], ["H", "2i", 0.2408, 0.3621, 0.8272], ["H", "2i", 0.3644, 0.1642, 0.8366], ["H", "2i", 0.4231, 0.6904, 0.3574], ["H", "2i", 0.432, 0.1593, 0.199], ["H", "2i", 0.4809, 0.2266, 0.4306], ["C", "2i", 0.0571, 0.6888, 0.3503], ["C", "2i", 0.1897, 0.8077, 0.6485], ["C", "2i", 0.2837, 0.7165, 0.4193], ["C", "2i", 0.3385, 0.7643, 0.5413], ["O", "2i", 0.0271, 0.2029, 0.3693], ["O", "2i", 0.0485, 0.6382, 0.2364], ["O", "2i", 0.131, 0.2847, 0.5908], ["O", "2i", 0.1421, 0.7533, 0.9843], ["O", "2i", 0.2781, 0.1572, 0.1621], ["O", "2i", 0.2881, 0.8525, 0.7548], ["O", "2i", 0.3773, 0.3293, 0.8676]], "relaxed_in": "r²SCAN+rVV10", "starting_structure": "a measured one from the Crystallography Open Database"}, "ground_state": {"method": "r²SCAN+rVV10", "program": "dft", "energy_above_hull_meV_per_atom": 103, "magnetic_order": "none"}, "notes_on_the_results": {"notes": ["Every transition is moved up by 1.13 eV, which makes the least direct gap 4.50 eV, as in HSE06. That is also its band gap.", "The transition across r²SCAN+rVV10's least direct gap, at the zone-boundary point k = (0.5, 0, −0.5), is forbidden or nearly so: its Kane energy 2|p|²/m is under 0.01 eV. The first transition at that point whose mean Kane energy is 1 eV or more lies 0.79 eV higher.", "Some polarisation reaches 1 per μm at 4.69 eV, and at 5.20 eV all of them do, a spread of 0.51 eV. The first polarisation lies nearly perpendicular to the ab plane and the last at 29° from b, 89° apart.", "Up to 11 eV, the mean ε₂, smoothed, has peaks of 3.6 at 5.5 eV and 1.6 at 8.9 eV.", "The onsets share the error of HSE06's gap. In our tests on crystals other than halides to which it gave 4 to 6 eV, HSE06 missed 14 measured band gaps by 0.4 eV on average, nearly always too narrow, and 28 edges of absorption by as much, either way."]}, "run_times": {"this_property": ["HSE06 single point with band energies (42 atoms, 18 k-points, bands at 7 k-points): 30 s on 16 vCPUs (AMD EPYC).", "r²SCAN+rVV10 single point with independent-particle optics, 2 runs (42 atoms, 48 k-points): 23 s (1 k-point for the optics, 58 empty bands) and 3.2 min (97 empty bands) on 16 vCPUs (AMD EPYC).", "Together these used 65 vCPU-minutes."]}}